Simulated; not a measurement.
{"formula": "Ir2SnSi", "space_group": "Pmmn", "property": "Bader charges", "method": {"name": "r²SCAN, with Bader's analysis of the density", "program": "our DFT code", "known_error": "In our tests on over 100 crystals, our DFT code's and VASP's mean charges of an element differed by 0.01 e in the median, and by about 0.3 e at most, in perchlorates, where our DFT code's match a calculation with all the electrons."}, "notes": ["A Bader charge is not an oxidation state: in a salt it's usually smaller, and in an alloy it also counts how the atoms share the space.", "Our own script averages the atoms' charges, and gives any maximum of the density on a bond between two like atoms of a non-metal or metalloid to those atoms.", "Electrons between the atoms, as in an electride, count as an atom's unless the density has a maximum there.", "The values leave out spin–orbit coupling."], "values": {"mean_charges_e": {"Ir": -1.21, "Sn": 0.88, "Si": 1.54}, "mean_basin_volumes_Å3": {"Ir": 20.6, "Sn": 17.5, "Si": 8.4}}, "structure": {"origin_choice": 2, "cell": {"a": 3.751, "b": 5.635, "c": 6.349}, "sites": [["Ir", "4e", 0.25, 0.0016, 0.1951], ["Sn", "2a", 0.25, 0.25, 0.5747], ["Si", "2b", 0.25, 0.75, 0.8905]], "relaxed_in": "r²SCAN", "starting_structure": "a calculated one from the Open Quantum Materials Database"}, "ground_state": {"method": "r²SCAN", "program": "our DFT code", "energy_above_hull_meV_per_atom": 2, "magnetic_order": "none"}, "run_times": {"this_property": ["Our DFT code, r²SCAN single point with Bader charges (8 atoms, 672 k-points): 36 s on 4 vCPUs (AMD EPYC)."]}}